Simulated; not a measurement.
{"formula": "MoOSeCl7", "space_group": "P-1", "property": "Bader charges", "method": {"name": "r²SCAN+U+rVV10 (U = 2.7 eV on Mo), with Bader's analysis of the density", "program": "our DFT code", "known_error": "In our tests on over 100 crystals, our DFT code's and VASP's mean charges of an element differed by 0.01 e in the median, and by about 0.3 e at most, in perchlorates, where our DFT code's match a calculation with all the electrons."}, "notes": ["Sites are numbered by element in the order of the structure's list, and are given only where an element's atoms differ by 0.05 e or more.", "A Bader charge is not an oxidation state: in a salt it's usually smaller, and in an alloy it also counts how the atoms share the space.", "Our own script averages the atoms' charges, and gives any maximum of the density on a bond between two like atoms of a non-metal or metalloid to those atoms.", "The remaining notes are on the crystal's structure and ground state.", "r²SCAN+U+rVV10 can choose the wrong magnetic order, or give one to a crystal that really has none.", "A U can give moments to a compound with one d electron that really has none, as it does the metal SrVO₃, and VO₂, whose ions really pair."], "caution": "The crystal's structure or ground state is in some doubt; see the notes after the results.", "values": {"mean_charges_e": {"Mo": 2.24, "O": -0.7, "Se": 1.33, "Cl": -0.41}, "charges_of_unlike_sites_e": {"Cl1": -0.52, "Cl2": -0.52, "Cl3": -0.26, "Cl4": -0.5, "Cl5": -0.27, "Cl6": -0.56, "Cl7": -0.24}, "mean_basin_volumes_Å3": {"Mo": 12.0, "O": 18.6, "Se": 14.4, "Cl": 29.0}}, "structure": {"cell": {"a": 7.632, "b": 7.939, "c": 9.458, "alpha": 91.57, "beta": 67.35, "gamma": 72.24}, "sites": [["Mo", "2i", 0.1674, 0.1527, 0.1173], ["O", "2i", 0.0514, 0.7818, 0.8958], ["Se", "2i", 0.4968, 0.2637, 0.712], ["Cl", "2i", 0.1021, 0.2742, 0.3657], ["Cl", "2i", 0.1686, 0.8722, 0.204], ["Cl", "2i", 0.2089, 0.3459, 0.693], ["Cl", "2i", 0.2882, 0.3922, 0.0286], ["Cl", "2i", 0.3184, 0.8893, 0.5223], ["Cl", "2i", 0.4031, 0.9743, 0.866], ["Cl", "2i", 0.4332, 0.4924, 0.3266]], "relaxed_in": "r²SCAN+U+rVV10 (U = 2.7 eV on Mo)", "starting_structure": "a calculated one from the Materials Project"}, "ground_state": {"method": "r²SCAN+U+rVV10", "program": "our DFT code", "energy_above_hull_meV_per_atom": 3, "magnetic_order": "antiferromagnetic", "kind_of_order_is_decided_in_this_method": false}, "notes_on_the_results": {"notes": ["The remaining notes are on the crystal's structure and ground state.", "The magnetic order is undecided, since the lowest states are too close to rank with confidence.", "The gap depends on the order: in r²SCAN+U+rVV10 and on the same k-points, another state, with a net moment of 1.0 μB per formula unit, has a gap that is 0.11 eV narrower.", "The gap in r²SCAN+U+rVV10 may be too narrow, but a U on Mo or W can also open a gap in a crystal that is really a metal."]}, "run_times": {"this_property": ["Our DFT code, r²SCAN+U+rVV10 single point with Bader charges (20 atoms, 80 k-points, spin-polarised): 2.0 min on 16 vCPUs (AMD EPYC)."]}}